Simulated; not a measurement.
{"formula": "La3BeCrS7", "space_group": "P6_3", "property": "Bader charges", "method": {"name": "r²SCAN, with Bader's analysis of the density", "program": "our DFT code", "known_error": "In our tests on over 100 crystals, our DFT code's and VASP's mean charges of an element differed by 0.01 e in the median, and by about 0.3 e at most, in perchlorates, where our DFT code's match a calculation with all the electrons."}, "notes": ["Sites are numbered by element in the order of the structure's list, and are given only where an element's atoms differ by 0.05 e or more.", "A Bader charge is not an oxidation state: in a salt it's usually smaller, and in an alloy it also counts how the atoms share the space.", "Our own script averages the atoms' charges, and gives any maximum of the density on a bond between two like atoms of a non-metal or metalloid to those atoms.", "The remaining notes are on the crystal's structure and ground state.", "r²SCAN can choose the wrong magnetic order, or give one to a crystal that really has none."], "caution": "The crystal's structure or ground state is in some doubt; see the notes after the results.", "structure": {"cell": {"a": 10.161, "c": 6.004}, "sites": [["La", "6c", 0.1422, 0.3907, 0], ["Be", "2b", "1/3", "2/3", 0.4135], ["Cr", "2a", 0, 0, 0.3019], ["S", "2b", "1/3", "2/3", 0.7632], ["S", "6c", 0.0794, 0.2153, 0.5557], ["S", "6c", 0.1117, 0.5914, 0.2857]], "relaxed_in": "r²SCAN", "starting_structure": "a calculated one from the Materials Project"}, "values": {"mean_charges_e": {"La": 1.95, "Be": 1.68, "Cr": 1.37, "S": -1.27}, "charges_of_unlike_sites_e": {"S1": -1.36, "S2": -1.16, "S3": -1.35}, "mean_basin_volumes_Å3": {"La": 21.1, "Be": 2.0, "Cr": 9.6, "S": 27.7}}, "ground_state": {"method": "r²SCAN", "program": "our DFT code", "energy_above_hull_meV_per_atom": 25, "magnetic_order": "antiferromagnetic"}, "notes_on_the_results": {"notes": ["The remaining notes are on the crystal's structure and ground state.", "Without a U, the gap in r²SCAN of a compound with moments on an open d shell can be several times too narrow."]}, "run_times": {"this_property": ["Our DFT code, r²SCAN single point with Bader charges (24 atoms, 96 k-points, spin-polarised): 73 s on 16 vCPUs (AMD EPYC)."]}}